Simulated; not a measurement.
{"film": "amorphous In–Mg oxide (In:Mg = 5:1)", "defect": "one added H", "series": "Added H atoms in amorphous In–Mg oxide (In:Mg = 5:1), from site to site", "method": "Plane-wave PAW DFT in our DFT code, at the one k-point (¼, ¼, ¼) and at the film's own fixed lattice. r²SCAN found the structures, with the middle of a smooth cutoff at 330 eV in the searches and then at 540 eV. HSE06, DD-PBE0 and HISS are single points at those structures, at 510 eV. DD-PBE0 has 1/ε∞ = 0.254 of exact exchange, by the film's calculated ε∞, and HISS is a double range-separated hybrid. An even number of electrons was relaxed without spin, and then tested for a lower magnetic state in r²SCAN, but in the hybrids only at saddles with a narrow gap. \"HSE06, relaxed\" is no single point, but has each structure converged again in HSE06. At each charge DFT relaxed starting structures about the site, and for a full shell that stayed there a learned potential proposed more. The lowest form at the site was taken, which needn't be the lowest in the cell. Where hops were searched, it then settled, step by step, into any lower minimum that it reaches with its electrons kept, either over less than 0.2 eV or, if that minimum is no hop away, by a way no higher than its lowest hop. Values are for the settled form unless they say otherwise. H was searched throughout one sphere, of radius 3.5 Å about an O, so its forms lie at different places. At +1 it's a hydroxyl. At −1 it was searched as H⁻ on metal, and separately as a hydroxyl beside two electrons that metals trap within 4.2 Å of the H, and a level takes the lower of those in each method unless it says otherwise. That second search mostly began by drawing two metals together as the O between them made way, or by making room for a lone pair on any Sn, Sb or Ge. It had no learned potential, hops or settling, so how fast its form arises is unknown, and charge 0 wasn't started from it. A hop moves an O or H by over 1.5 Å to another site, or changes what an H is bonded to. It keeps any trapped electrons at every minimum and saddle on its way, and in r²SCAN has a barrier back of at least 0.15 eV. Its barrier is r²SCAN's highest saddle over the start, with no zero-point energy or correction for images. Where it has several, those within 0.1 eV of that one were tested too, and some lower ones, as where its prefactor is large. Its rate adds the waiting time over any of them that lengthens the wait by a quarter or more in some method. An untested one may still be the slowest. A rate is along that one way, and counts no time in any minimum but the start. A hop's end may fall further. A single hop may be undone, so these aren't the activation energies of diffusion. Climbing-image nudged elastic bands (NEBs) ran towards the likeliest neighbouring minima. A saddle was sought at each hump, and any that converged was relaxed down both sides, until saddles, or NEBs with no hump, joined the two ends, or a few rounds had run. The lowest hops found are given, with each sort of end in turn. Rates are from harmonic transition-state theory with quantum modes and no thermal expansion, times Skodje and Truhlar's tunnelling factor for a parabolic barrier. A prefactor is one saddle's rate divided by exp(−barrier/kT), so it includes the zero-point energy, which the barrier leaves out. Every method's rate has r²SCAN's prefactor, in which any other mode within 15 cm⁻¹ of zero counts as 15. The modes are the whole cell's, at the lower cutoff. Structures and charges are r²SCAN's. A metal counts as bonded to O and to H within 2.65 and 2.45 Å for In and 2.65 and 2.45 Å for Mg. A bond to O is broken or made if it passes that by 0.15 Å on both sides. Coordinates are in Å from the O, the vacant site, the H or the middle of two H.", "film's_making": "The film is modelled by 6 cubic and periodic cells of 145 atoms, with no surface and no hydrogen of their own. They're fully oxidised (In at +3, Mg at +2), so no cation dopes them, and they have no carriers. A learned potential cooled each from a melt, at 30 K/ps from 1,900 to 700 K, at no pressure. Its cations began mixed at random, and cells so small can't show whether they would separate. 2 more of this film's cells were dropped for beginning to crystallise. r²SCAN relaxed the cells to zero pressure, though a cube keeps a shear stress, mostly of 1 to 2 GPa, and aged them: it put a vacancy (neutral, and +2) or a proton at each O, or a hydride beside each metal atom, relaxed, undid that and relaxed again, and kept forms that were over 0.04 eV lower with no O–O or metal–metal bond. A wider search can still find lower ones. A sputtered or ALD film isn't made so, and its structure may differ.", "known_errors": "A random sample of defects was repeated, across some tens of amorphous oxides of In or Sn with various other cations. At the same structures, 55 r²SCAN barriers differed in VASP by 0.04 eV (root mean square; 5% of their mean). Against the RPA at the same structures, 227 barriers differed by 14% of their mean in r²SCAN, 8% in HSE06, 7% in DD-PBE0 and 18% in HISS (root mean squares). On average r²SCAN's were 7% lower, and HISS's 7% higher. The following tests are of the same methods in amorphous In–Ga–Zn oxides, and not in this film. At 34 sites r²SCAN's search was repeated with twice the effort and another seed. Of their 50 lowest barriers, 37 stayed within 0.05 eV. The rest moved by a median of 24%, and three several-fold, mostly as the defect began in another form. At the full cutoff and with opposite finite differences, 12 hops' r²SCAN prefactors moved by 0.08 of a decade (root mean square; 20%), but the harmonic approximation itself wasn't tested. Converged again in cells eight times as large, in r²SCAN at the lower cutoff, 61 barriers moved by 0.10 eV (root mean square; 12% of their mean), and most where the defect rearranges the film widely. Nine more had saddles whose filled level lay over r²SCAN's conduction edge or within 0.3 eV of it, and at least four of those ionised. Even with their electrons kept at the defect, the nine fell by 25% on average (17% in HSE06 at those structures), and two by over 75%. ", "lab_check": "Nothing that this method gives for defects in this film has been checked against measurements. Against six measured amorphous oxides with Sn or Mg, HSE06's gaps were on average 31% too narrow, and HISS's and DD-PBE0's 12 and 15% off (root mean squares). What follows is of the same method in oxides of In, Ga and Zn alone. We found no measurement of single hops in a film, or of H⁻'s, so only H⁺'s long-range diffusion was tested. For H⁺ in crystalline In₂O₃, HSE06's diffusivity at 450 °C was 6 times the measured one, within our bar of 30 times, but its activation energy was 44% (0.21 eV) too high, which misses our bar of 25%. In amorphous InGaZnO₄, HSE06's diffusivity (a geometric mean of eight cells) was off from four measured ones by a factor of 12 (from the logarithms' root mean square), within the bar of 30, being about 12 times too low at 100 °C and 19 times too high at 400. Its activation energy was 54% (0.44 eV) over the slope through those four, which misses the bar of 25%, and the other methods' were 46 to 68% over. The search was widened after the first comparison, in which HSE06 had a factor of 14 and 61%. The four are from one study, by way of a later paper's figure, of films rich in H whose ratio we took to be 1:1:1, and don't lie on one line: deuterium's slope up to 200 °C is 0.89 eV, and H's from 300 °C is 1.29. In crystalline ZnO, where we set no bar as measured slopes disagree, HSE06's diffusivity at 300 °C was about 85 times two measured ones, which traps may lower. Models of films' anneals and transistors' drift that were built on like calculations have missed their tests against measurements.", "cell": {"atoms": "In50 Mg10 O85", "side_Å": 12.41, "film's_density_g/cm³": 6.47}, "site": "cell 1, site 107, an O that was chosen at random, apart from its cell's others", "charges": [{"charge": "+1", "start": {"hydrogen_is": "a hydroxyl", "hydrogen": [{"nearest_O_Å": 0.964, "next_O_Å": 2.05, "between_those_O_Å": 2.69, "nearest_O's_metals": "Mg at 2.16 Å (5 O), In at 2.20 Å (6 O), Mg at 2.21 Å (6 O)", "Bader_charge_e": 0.54}]}, "search": "13 relaxations at neighbouring places, 24 NEBs and 35 saddles", "hops": [{"hop": "the proton moves to another O", "saddles_on_the_way": 2, "H_moves_Å": [2.84], "film's_change": {"furthest_move": "Mg by 0.84 Å", "move_over_0.5_Å": "2 Mg and 1 O", "bonds_broken": "1 Mg–O", "bonds_made": "2 Mg–O"}, "saddle": {"its_unstable_mode_moves_most": "H", "hydrogen": [{"nearest_O_Å": 1.202, "next_O_Å": 1.29, "between_those_O_Å": 2.48, "nearest_O's_metals": "Mg at 2.06 Å (6 O), Mg at 2.11 Å (5 O), Mg at 2.26 Å (4 O), In at 2.29 Å (6 O)", "Bader_charge_e": 0.56}], "atoms_within_3.5_Å_of_the_moving_H_xyz": "H 0.00 0.00 0.00; O -0.51 0.96 0.51; O 0.76 -0.99 -0.34; Mg 1.47 0.63 1.03; Mg -2.20 0.86 -0.75; Mg -1.04 -2.08 -0.86; O 0.67 -0.79 2.41; In -1.42 -0.30 2.20; O -0.85 1.07 -2.41; O -1.78 -2.01 1.02; O 2.19 1.88 -0.37; Mg 1.44 -0.85 -2.40; In 1.91 -2.19 1.28; O -2.56 -0.95 -1.74; In 0.70 2.44 -2.01; O -0.12 -2.15 -2.56; Mg -0.32 3.05 1.37; O -3.21 0.56 1.04; O 3.27 -0.56 1.04", "imaginary_wavenumber_cm⁻¹": 1001}, "end": {"hydrogen_is": "a hydroxyl", "hydrogen": [{"nearest_O_Å": 0.973, "next_O_Å": 2.06, "between_those_O_Å": 3.03, "nearest_O's_metals": "Mg at 1.97 Å (6 O), Mg at 2.03 Å (4 O), In at 2.38 Å (6 O)", "Bader_charge_e": 0.55}]}, "end_over_the_start_eV": {"r²SCAN": 0.36, "HSE06": 0.32, "DD-PBE0": 0.32, "HISS": 0.3, "HSE06, relaxed": 0.32}, "barrier_eV": {"r²SCAN": 0.66, "HSE06": 0.69, "DD-PBE0": 0.7, "HISS": 0.75, "HSE06, relaxed": 0.68}, "barrier's_range_across_methods": {"eV": 0.09, "percent_of_their_mean": 13}, "zero-point_change_eV": -0.12, "rates": {"100 °C": {"prefactor_THz": 720.0, "log10_of_the_rate_per_second": {"r²SCAN": 6.0, "HSE06": 5.6, "DD-PBE0": 5.5, "HISS": 4.7, "HSE06, relaxed": 5.7}, "range_in_decades": 1.2, "H's_rate_over_D's": 4.7}, "250 °C": {"prefactor_THz": 190.0, "log10_of_the_rate_per_second": {"r²SCAN": 7.9, "HSE06": 7.7, "DD-PBE0": 7.6, "HISS": 7.1, "HSE06, relaxed": 7.7}, "range_in_decades": 0.9, "H's_rate_over_D's": 3.0}, "400 °C": {"prefactor_THz": 99.0, "log10_of_the_rate_per_second": {"r²SCAN": 9.1, "HSE06": 8.8, "DD-PBE0": 8.8, "HISS": 8.4, "HSE06, relaxed": 8.9}, "range_in_decades": 0.7, "H's_rate_over_D's": 2.4}}}, {"hop": "the proton moves to another O", "saddles_on_the_way": 1, "H_moves_Å": [1.9], "film's_change": {"furthest_move": "Mg by 0.78 Å", "move_over_0.5_Å": "1 Mg and 1 O", "bonds_broken": "1 In–O", "bonds_made": "1 In–O and 1 Mg–O"}, "saddle": {"its_unstable_mode_moves_most": "H", "hydrogen": [{"nearest_O_Å": 1.231, "next_O_Å": 1.26, "between_those_O_Å": 2.47, "nearest_O's_metals": "Mg at 2.13 Å (5 O), Mg at 2.19 Å (6 O), Mg at 2.27 Å (5 O), In at 2.33 Å (6 O)", "Bader_charge_e": 0.57}], "atoms_within_3.5_Å_of_the_moving_H_xyz": "H 0.00 0.00 0.00; O 0.67 -0.82 0.64; O -0.58 0.72 -0.85; Mg 1.29 -0.75 -1.46; Mg -1.23 -1.98 0.18; Mg 0.98 0.81 1.98; Mg -2.28 0.98 0.44; O -0.86 1.41 1.90; O -0.28 -2.07 -1.51; In 0.54 2.54 -0.99; O 1.99 1.97 0.66; O -2.74 -0.81 -0.70; In -1.56 -0.60 -2.49; O 2.07 1.39 -2.00; O -1.94 -1.87 2.05; O 0.52 -0.42 -3.38", "imaginary_wavenumber_cm⁻¹": 1080}, "end": {"hydrogen_is": "a hydroxyl", "hydrogen": [{"nearest_O_Å": 0.982, "next_O_Å": 2.0, "between_those_O_Å": 2.98, "nearest_O's_metals": "In at 2.15 Å (6 O), Mg at 2.19 Å (5 O), In at 2.33 Å (6 O)", "Bader_charge_e": 0.56}]}, "end_over_the_start_eV": {"r²SCAN": 0.53, "HSE06": 0.55, "DD-PBE0": 0.55, "HISS": 0.59, "HSE06, relaxed": 0.55}, "barrier_eV": {"r²SCAN": 0.88, "HSE06": 0.93, "DD-PBE0": 0.94, "HISS": 1.04, "HSE06, relaxed": 0.94}, "barrier's_range_across_methods": {"eV": 0.16, "percent_of_their_mean": 17}, "zero-point_change_eV": -0.14, "rates": {"100 °C": {"prefactor_THz": 650.0, "log10_of_the_rate_per_second": {"r²SCAN": 2.9, "HSE06": 2.2, "DD-PBE0": 2.1, "HISS": 0.7, "HSE06, relaxed": 2.2}, "range_in_decades": 2.2, "H's_rate_over_D's": 5.6}, "250 °C": {"prefactor_THz": 140.0, "log10_of_the_rate_per_second": {"r²SCAN": 5.7, "HSE06": 5.2, "DD-PBE0": 5.1, "HISS": 4.1, "HSE06, relaxed": 5.1}, "range_in_decades": 1.5, "H's_rate_over_D's": 3.3}, "400 °C": {"prefactor_THz": 68.0, "log10_of_the_rate_per_second": {"r²SCAN": 7.2, "HSE06": 6.8, "DD-PBE0": 6.8, "HISS": 6.0, "HSE06, relaxed": 6.8}, "range_in_decades": 1.2, "H's_rate_over_D's": 2.6}}}, {"hop": "the proton moves to another O", "saddles_on_the_way": 3, "at_the_highest": "a rearrangement on the way", "H_moves_Å": [3.36], "film's_change": {"furthest_move": "Mg by 0.83 Å", "move_over_0.5_Å": "1 Mg and 1 In", "bonds_broken": "1 In–O", "bonds_made": "1 Mg–O"}, "saddle": {"its_unstable_mode_moves_most": "O", "hydrogen": [{"nearest_O_Å": 0.983, "next_O_Å": 1.88, "between_those_O_Å": 2.75, "nearest_O's_metals": "Mg at 2.04 Å (4 O), In at 2.33 Å (5 O), In at 2.45 Å (5 O), In at 2.60 Å (6 O)", "Bader_charge_e": 0.59}], "moving_O's_metals": "In at 2.08 Å (6 O), Mg at 2.11 Å (5 O), Mg at 2.14 Å (5 O), Mg at 2.59 Å (5 O)", "atoms_within_3.5_Å_of_the_moving_O_xyz": "O 0.00 0.00 0.00; H 1.81 0.25 0.46; In 0.53 -1.10 1.69; Mg -0.13 1.81 1.07; Mg 0.32 0.08 -2.12; Mg -2.41 -0.80 -0.53; O 2.43 0.59 1.14; O -1.45 -0.83 -2.18; O -0.64 0.48 2.65; O 2.27 0.37 -1.66; O 0.86 3.14 -0.09; O 2.35 -2.20 0.61; O -1.94 2.47 0.97; O -3.05 -0.71 1.34; In 2.67 2.20 -0.52", "imaginary_wavenumber_cm⁻¹": 105}, "end": {"hydrogen_is": "a hydroxyl", "hydrogen": [{"nearest_O_Å": 0.975, "next_O_Å": 1.95, "between_those_O_Å": 2.9, "nearest_O's_metals": "Mg at 2.01 Å (4 O), In at 2.25 Å (6 O), In at 2.40 Å (5 O)", "Bader_charge_e": 0.58}]}, "end_over_the_start_eV": {"r²SCAN": 0.69, "HSE06": 0.72, "DD-PBE0": 0.72, "HISS": 0.77, "HSE06, relaxed": 0.71}, "barrier_eV": {"r²SCAN": 0.91, "HSE06": 0.88, "DD-PBE0": 0.88, "HISS": 0.87, "HSE06, relaxed": 0.88}, "barrier's_range_across_methods": {"eV": 0.03, "percent_of_their_mean": 4}, "zero-point_change_eV": 0.0, "other_saddles_that_slow_it": [{"over_r²SCAN's_highest_eV": {"r²SCAN": -0.03, "HSE06": -0.04, "DD-PBE0": -0.03, "HISS": -0.01}, "imaginary_wavenumber_cm⁻¹": 494, "zero-point_change_eV": -0.07, "prefactor_THz": {"100 °C": 14.0, "250 °C": 7.0, "400 °C": 4.6}}], "rates": {"100 °C": {"prefactor_THz": 4.8, "log10_of_the_rate_per_second": {"r²SCAN": 0.4, "HSE06": 0.8, "DD-PBE0": 0.8, "HISS": 0.8, "HSE06, relaxed": 0.8}, "range_in_decades": 0.4, "H's_rate_over_D's": 1.2}, "250 °C": {"prefactor_THz": 4.9, "log10_of_the_rate_per_second": {"r²SCAN": 3.8, "HSE06": 4.1, "DD-PBE0": 4.1, "HISS": 4.1, "HSE06, relaxed": 4.1}, "range_in_decades": 0.3, "H's_rate_over_D's": 1.4}, "400 °C": {"prefactor_THz": 4.8, "log10_of_the_rate_per_second": {"r²SCAN": 5.7, "HSE06": 5.9, "DD-PBE0": 5.9, "HISS": 5.9, "HSE06, relaxed": 5.9}, "range_in_decades": 0.3, "H's_rate_over_D's": 1.4}}, "notes": ["Its rates, and H's over D's (in r²SCAN), count the other saddle given too, while the barrier and the prefactor beside them are those of r²SCAN's highest alone. A height over it is from single points at both saddles, as the search left them, with spin tested only at a narrow gap. Relaxed HSE06 takes HSE06's."]}]}, {"charge": "−1", "start": {"hydrogen_is": "H on metal", "hydrogen": [{"nearest_O_Å": 2.539, "its_metals": "In at 1.86 Å (4 O), In at 2.13 Å (5 O)", "Bader_charge_e": -0.45}]}, "search": "22 relaxations at neighbouring places, 12 NEBs and 17 saddles", "ionising": "It can give electrons to the conduction band, as it becomes a hydroxyl. In r²SCAN the lowest such way found has its top 0.74 eV over the start. That is only an upper bound, and has no rate, since the band lies well over its true edge at this k-point. That way is lower than any hop that was found at this charge, so in r²SCAN it would probably ionise first.", "hops": [{"hop": "H moves among the metals", "saddles_on_the_way": 2, "H_moves_Å": [4.52], "film's_change": {"furthest_move": "O by 1.07 Å", "move_over_0.5_Å": "2 O and 2 In", "bonds_broken": "4 In–O", "bonds_made": "3 In–O"}, "saddle": {"its_unstable_mode_moves_most": "H", "hydrogen": [{"nearest_O_Å": 2.042, "its_metals": "In at 1.84 Å (4 O), In at 1.96 Å (5 O)", "Bader_charge_e": -0.38}], "atoms_within_3.5_Å_of_the_moving_H_xyz": "H 0.00 0.00 0.00; In 0.25 1.81 -0.23; In -1.06 -1.18 -1.15; O 1.57 -0.95 0.88; O -1.18 1.28 -1.77; O -2.58 -0.68 0.23; O 0.33 -2.72 -0.94; In 3.00 -0.21 -0.35; O 2.37 1.82 -0.71; O -0.74 -1.58 2.63; O 0.98 2.59 1.60; In 1.21 -0.89 2.88; O -1.64 2.87 0.43; In -3.04 1.42 -0.29", "imaginary_wavenumber_cm⁻¹": 43}, "end": {"hydrogen_is": "H on metal", "hydrogen": [{"nearest_O_Å": 2.503, "its_metals": "In at 1.91 Å (4 O), In at 1.94 Å (5 O)", "Bader_charge_e": -0.44}]}, "end_over_the_start_eV": {"r²SCAN": 0.16, "HSE06": 0.09, "DD-PBE0": 0.09, "HISS": 0.02, "HSE06, relaxed": 0.1}, "barrier_eV": {"r²SCAN": 1.13, "HSE06": 1.11, "DD-PBE0": 1.11, "HISS": 1.15, "HSE06, relaxed": 1.11}, "barrier's_range_across_methods": {"eV": 0.04, "percent_of_their_mean": 3}, "zero-point_change_eV": -0.03, "rates": {"100 °C": {"prefactor_THz": 39.0, "log10_of_the_rate_per_second": {"r²SCAN": -1.7, "HSE06": -1.4, "DD-PBE0": -1.4, "HISS": -1.9, "HSE06, relaxed": -1.5}, "range_in_decades": 0.5, "H's_rate_over_D's": 1.0}, "250 °C": {"prefactor_THz": 40.0, "log10_of_the_rate_per_second": {"r²SCAN": 2.7, "HSE06": 2.9, "DD-PBE0": 2.9, "HISS": 2.5, "HSE06, relaxed": 2.9}, "range_in_decades": 0.4, "H's_rate_over_D's": 1.0}, "400 °C": {"prefactor_THz": 40.0, "log10_of_the_rate_per_second": {"r²SCAN": 5.1, "HSE06": 5.3, "DD-PBE0": 5.3, "HISS": 5.0, "HSE06, relaxed": 5.3}, "range_in_decades": 0.3, "H's_rate_over_D's": 1.0}}}, {"hop": "H moves among the metals", "saddles_on_the_way": 1, "H_moves_Å": [2.41], "film's_change": {"furthest_move": "O by 1.61 Å", "move_over_0.5_Å": "2 O and 1 In", "bonds_broken": "3 In–O", "bonds_made": "4 In–O"}, "saddle": {"its_unstable_mode_moves_most": "O", "hydrogen": [{"nearest_O_Å": 2.197, "its_metals": "In at 1.85 Å (5 O), In at 1.94 Å (5 O), In at 2.37 Å (6 O)", "Bader_charge_e": -0.42}], "moving_O's_metals": "In at 2.06 Å (5 O), In at 2.10 Å (5 O), In at 2.26 Å (5 O)", "atoms_within_3.5_Å_of_the_moving_O_xyz": "O 0.00 0.00 0.00; In -0.52 -1.95 0.43; In 1.05 0.96 1.55; In 0.38 1.54 -1.61; H 0.92 2.15 0.15; O -0.13 -2.20 -1.67; O -1.90 -1.33 1.95; O -0.96 2.09 2.00; O -1.69 0.86 -2.44; In 1.91 -1.60 -1.84; O 1.79 -0.95 2.33; In -2.52 0.74 1.68; O 0.99 0.03 -3.07", "imaginary_wavenumber_cm⁻¹": 104}, "end": {"hydrogen_is": "H on metal", "hydrogen": [{"nearest_O_Å": 2.268, "its_metals": "In at 1.82 Å (5 O), In at 1.93 Å (5 O), In at 2.28 Å (6 O)", "Bader_charge_e": -0.43}]}, "end_over_the_start_eV": {"r²SCAN": 0.9, "HSE06": 0.93, "DD-PBE0": 0.93, "HISS": 1.02, "HSE06, relaxed": 0.94}, "barrier_eV": {"r²SCAN": 1.17, "HSE06": 1.16, "DD-PBE0": 1.16, "HISS": 1.24, "HSE06, relaxed": 1.16}, "barrier's_range_across_methods": {"eV": 0.08, "percent_of_their_mean": 7}, "zero-point_change_eV": 0.0, "rates": {"100 °C": {"prefactor_THz": 17.0, "log10_of_the_rate_per_second": {"HSE06": -2.4, "DD-PBE0": -2.5, "HISS": -3.5, "HSE06, relaxed": -2.5}, "range_in_decades": 1.1, "H's_rate_over_D's": 0.8}, "250 °C": {"prefactor_THz": 21.0, "log10_of_the_rate_per_second": {"HSE06": 2.2, "DD-PBE0": 2.1, "HISS": 1.4, "HSE06, relaxed": 2.1}, "range_in_decades": 0.8, "H's_rate_over_D's": 0.8}, "400 °C": {"prefactor_THz": 23.0, "log10_of_the_rate_per_second": {"HSE06": 4.7, "DD-PBE0": 4.7, "HISS": 4.1, "HSE06, relaxed": 4.7}, "range_in_decades": 0.6, "H's_rate_over_D's": 0.9}}, "notes": ["At the saddle, in r²SCAN, the highest filled level lies over the conduction edge or within 0.3 eV of it, so in a larger cell the band may take its electrons."]}]}], "note_on_the_runs": "A run of rough relaxations has up to four, with the time of all and the steps of the longest.", "run_times": ["rough r²SCAN relaxations of a search, in our DFT code, 10 runs (146 atoms): 112 to 906 s each on 4 vCPUs (AMD EPYC, Intel Xeon).", "rough r²SCAN bands, with their saddles and descents, in our DFT code, 36 runs (146 atoms): 183 to 7,158 s each on 4 vCPUs (AMD EPYC, Intel Xeon).", "r²SCAN saddle search and single point, in our DFT code, 6 runs (146 atoms): 235 to 672 s each on 8 vCPUs (AMD EPYC, Intel Xeon).", "single points in HSE06, DD-PBE0, HISS, with the search for lower states, in our DFT code, 10 runs (146 atoms): 35 to 42 s each on one H100.", "HSE06 saddle search and single point, in our DFT code, 5 runs (146 atoms): 26 to 31 s each on one H100.", "r²SCAN relaxation and single point, in our DFT code, 5 runs (146 atoms): 198 to 570 s each on 8 vCPUs (AMD EPYC, Intel Xeon).", "HSE06 relaxation and single point, in our DFT code, 5 runs (146 atoms): 21 to 27 s each on one H100.", "the whole cell's rough r²SCAN force constants, by finite differences, in our DFT code, 8 runs (146 atoms): 137 to 185 s each on one H100.", "single points in r²SCAN, HSE06, DD-PBE0, HISS, with the search for lower states, in our DFT code, 2 runs (146 atoms): 45 to 52 s each on one H100."]}